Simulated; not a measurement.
{"formula": "C10H10N2O3", "space_group": "P2_1", "property": "effective masses", "method": {"name": "r²SCAN+rVV10 without spin–orbit coupling or phonons, as the bare bands' conductivity masses, averaged over each edge's carriers at 300 K", "program": "The DFT code and BoltzTraP2 26.3.1"}, "notes": ["A carrier's mass is the harmonic mean over directions.", "The distance to the next band is the least at one k-point, among the states within 0.1 eV of the edge.", "Values are capped at 50 mₑ. A heavier mass is only rough, and the interpolation's noise can make it far too light.", "Coordinates of k are in the reciprocal axes of the conventional cell.", "The remaining notes are on the crystal's structure and ground state.", "In a crystal of molecules, the gap in r²SCAN+rVV10 was typically 35 to 45% narrower than by G₀W₀ in our tests."], "structure": {"cell": {"a": 4.565, "b": 10.238, "c": 10.069, "beta": 101.97}, "sites": [["C", "2a", 0.0051, 0.0046, 0.4342], ["C", "2a", 0.0116, 0.015, 0.2974], ["C", "2a", 0.0669, 0.5, 0.9259], ["C", "2a", 0.1886, 0.5807, 0.1642], ["C", "2a", 0.2018, 0.465, 0.0709], ["C", "2a", 0.2011, 0.0848, 0.522], ["C", "2a", 0.2148, 0.0976, 0.2517], ["C", "2a", 0.3657, 0.6986, 0.1324], ["C", "2a", 0.3958, 0.1716, 0.4757], ["C", "2a", 0.4082, 0.1791, 0.3393], ["H", "2a", 0.0429, 0.1115, 0.841], ["H", "2a", 0.0656, 0.3854, 0.1005], ["H", "2a", 0.15, 0.4397, 0.5306], ["H", "2a", 0.2013, 0.0818, 0.6296], ["H", "2a", 0.2959, 0.1194, 0.0502], ["H", "2a", 0.2757, 0.5506, 0.2689], ["H", "2a", 0.3395, 0.3921, 0.815], ["H", "2a", 0.4395, 0.7448, 0.6971], ["H", "2a", 0.4594, 0.7329, 0.4508], ["H", "2a", 0.5144, 0.3404, 0.0437], ["O", "2a", 0.4159, 0.7884, 0.2179], ["O", "2a", 0.4476, 0.7005, 0.019], ["O", "2a", 0.503, 0.4276, 0.0863], ["N", "2a", 0.1615, 0.4577, 0.817], ["N", "2a", 0.1629, 0.0819, 0.1125]], "relaxed_in": "r²SCAN+rVV10", "starting_structure": "a measured one from the Crystallography Open Database"}, "values": {"electron_mass_mₑ": 5.2, "electron_masses_by_direction_mₑ": {"at 6° from the normal to the ab plane": 3.3, "at 6° from a": 5.5, "along b": 10}, "electron_density_of_states_mass_mₑ": 7.7, "effective_density_of_conduction_states_at_300_K_per_cm3": 5.3e+20, "conduction_bottom_at": "near k = (0.43, 0, −0.33)", "distance_to_the_next_conduction_band_eV": 0.0, "hole_mass_mₑ": 3.2, "hole_masses_by_direction_mₑ": {"along a": 1.1, "along b": 43, "normal to the ab plane": "over 50"}, "hole_density_of_states_mass_mₑ": 6.9, "effective_density_of_valence_states_at_300_K_per_cm3": 4.6e+20, "valence_top_at": "zone-boundary point k = (0.5, 0, 0)", "distance_to_the_next_valence_band_eV": 0.0}, "ground_state": {"method": "r²SCAN+rVV10", "program": "dft", "energy_above_hull_meV_per_atom": 168, "magnetic_order": "none"}, "notes_on_the_results": {"notes": ["Holes, whose edge lies at the zone-boundary point k = (0.5, 0, 0): 1.10 mₑ along a, 43.0 along b and 78 normal to the ab plane, with a harmonic mean of 3.19. Their density-of-states mass, with all bands and valleys, is 6.95 mₑ. At the edge's own wavevector, the next band lies 0.04 eV lower. Among the states within 0.1 eV of the edge, that vertical distance falls to zero.", "The remaining notes are on the crystal's structure and ground state.", "Its volume ends 5% smaller than in the measured structure from which it began. The calculation leaves out thermal and zero-point expansion."], "on_the_method": {"known_error": "We have no test on crystals of molecules or on bands as narrow as its electrons' and holes', whose masses depend strongly on the functional, and whose real carriers often hop as small polarons."}}, "run_times": {"this_property": ["r²SCAN+rVV10 single point with band energies, 6 runs (50 atoms, 24 k-points): from 6 s (bands at 1 k-point) to 2.3 min (bands at 320 k-points) on 16 vCPUs, summing to 7.2 min.", "BoltzTraP2, band interpolation and Boltzmann transport (50 atoms, 6 bands, 527 irreducible k-points): 5 s on 4 vCPUs (AMD EPYC).", "Together these used 1.9 vCPU-hours."]}}